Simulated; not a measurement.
{"formula": "HgInSBr", "space_group": "P3m1", "property": "relaxed structure and formation energy", "method": {"name": "r²SCAN+rVV10", "program": "dft", "known_error": "On layered crystals in our tests, it missed measured formation enthalpies by 0.08 eV per atom and volumes by 1.9% on average. Its competing phases and elements may have used any of our builds. Put on one zero, their energies agreed within 0.13 meV per atom in nine of ten, but about one magnetic run in fifty ended in another state."}, "notes": ["A learned potential took the relaxation's first steps, and DFT finished it. No distortion of lower symmetry was looked for, except any that an order of spins or orbitals brings, so the crystal may be unstable against one.", "The values with spin–orbit coupling rest on a further run, with no atom moved. All the others leave it out.", "The hull is built from a list of measured and predicted phases of these elements, in the same method. Most of those were relaxed by a learned potential and then loosely by DFT, which in a few left the potential's cell as it was.", "Our list of phases has no other structure of this formula, so none was compared.", "The gap in r²SCAN+rVV10 is typically 20 to 30% too narrow, by our tests."], "values": {"formation_energy_eV_per_atom": -0.591, "energy_above_hull_meV_per_atom": 68, "cohesive_energy_eV_per_atom": 2.58, "band_gap_eV": 1.48, "gap_is_direct": true, "least_direct_gap_eV": 1.48, "density_g_per_cm3": 6.32, "volume_Å3_per_atom": 28.09, "magnetic_order": "none", "formation_energy_with_spin_orbit_eV_per_atom": -0.591, "band_gap_with_spin_orbit_eV": 1.46, "least_direct_gap_with_spin_orbit_eV": 1.46, "dimensions_of_bonding": 2, "is_polar": true, "nearest_neighbours_Å": {"In–S": 2.52, "Hg–In": 2.65, "Hg–Br": 2.83}, "neighbours": {"Hg": "1 In at 2.65 Å and 3 Br at 2.83 Å [HgBr₃, with angles of 87°]", "In": "3 S at 2.52 Å and 1 Hg at 2.65 Å [InS₃, with angles of 101°]", "S": "3 In at 2.52 Å", "Br": "3 Hg at 2.83 Å"}, "shortest_distances_of_other_pairs_Å": {"Hg–Hg": 3.9, "In–In": 3.9}, "lowest_mixture_of_other_formulas": [{"formula": "InSBr", "space_group": "P2_1/c", "share_of_atoms": 0.75, "formation_energy_eV_per_atom": -0.879, "structure_is_by_analogy": true}, {"formula": "Hg", "share_of_atoms": 0.25}], "energy_above_that_mixture_meV_per_atom": 68}, "structure": {"cell": {"a": 3.901, "c": 8.527}, "sites": [["Hg", "1a", 0, 0, 0], ["In", "1a", 0, 0, 0.3107], ["S", "1b", "1/3", "2/3", 0.4432], ["Br", "1c", "2/3", "1/3", 0.7998]], "relaxed_in": "r²SCAN+rVV10", "before_relaxation": {"source": "a calculated one from the Alexandria database", "space_group": "P3m1", "cell": {"a": 3.987, "c": 9.043}, "sites": [["Hg", "1a", 0, 0, 0], ["In", "1a", 0, 0, 0.2983], ["S", "1b", "1/3", "2/3", 0.4223], ["Br", "1c", "2/3", "1/3", 0.8121]]}}, "notes_on_the_results": {"notes": ["Through its 3 Br, Hg shares corners with 6 Hg (Hg–Br–Hg 87°). Through its 3 S, In shares corners with 6 In (In–S–In 101°).", "The strongest bonds, judged by their lengths, form layers, and the shortest contact between those is S–Br at 3.78 Å.", "The formation energy is relative to solid Hg, fcc In, orthorhombic S₈ and solid Br₂.", "No moments survive from a start with parallel spins.", "The band gap is direct, at A."]}, "run_times": {"relaxation_and_ground_state": ["The learned potential PET-MAD, first guess at the structure, which DFT may not use (4 atoms): 16 s on 4 vCPUs (AMD EPYC).", "r²SCAN+rVV10 single point, 2 runs (4 atoms): 6 s (75 k-points) and 13 s (108 k-points, spin-polarised) on 4 vCPUs (Intel Xeon).", "r²SCAN+rVV10 relaxation, 2 runs (4 atoms): 15 s (108 k-points, 8 steps) and 22 s (450 k-points, 5 steps) on 4 vCPUs (Intel Xeon).", "r²SCAN+rVV10 single point with band energies, 4 runs (4 atoms, 108 k-points): from 7 s (bands at 21 k-points) to 10 s (bands at 22 k-points) on 4 vCPUs (Intel Xeon), summing to 36 s.", "r²SCAN+rVV10+SOC single point with band energies (4 atoms, 75 k-points, bands at 8 k-points): 11 s on 4 vCPUs (Intel Xeon).", "Together these used 7.9 vCPU-minutes."]}}